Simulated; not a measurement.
{"formula": "KNa(OH)2", "space_group": "I4/mcm", "property": "electric field gradients and quadrupole couplings", "method": {"name": "r²SCAN", "program": "dft", "known_error": "In our tests on 74 crystals, 83 quadrupole couplings of various elements lay typically 10% from the measured ones, and within 25% four times in five, though small ones can be far off."}, "notes": ["The gradients are for atoms at rest. Vzz is the tensor's principal value of largest size. A coupling is the size of eQVzz/h, for the isotope's tabulated quadrupole moment Q (Stone, IAEA, INDC(NDS)-0833, 2021).", "Our tests had no ²H. Where water or a CH₃, NH₃ or NH₄ group turns, a measured coupling is an average, and can be far smaller.", "The remaining notes are on the crystal's structure and ground state.", "The gap in r²SCAN is typically 20 to 30% too narrow, by our tests."], "values": {"sites": {"K": {"Vzz_1e21_V_per_m2": 0.9, "asymmetry": 0.0, "isotope": "39K", "quadrupole_coupling_size_MHz": 1.32, "highest_NQR_line_MHz": 0.658}, "Na": {"Vzz_1e21_V_per_m2": -1.29, "asymmetry": 0.0, "Vzz_axis": "along c", "isotope": "23Na", "quadrupole_coupling_size_MHz": 3.25, "highest_NQR_line_MHz": 1.62}, "O": {"Vzz_1e21_V_per_m2": 14.1, "asymmetry": 0.02, "isotope": "17O", "quadrupole_coupling_size_MHz": 8.73, "highest_NQR_line_MHz": 2.62}, "H": {"Vzz_1e21_V_per_m2": 4.65, "asymmetry": 0.01, "isotope": "2H", "quadrupole_coupling_size_MHz": 0.321, "highest_NQR_line_MHz": 0.241}}}, "structure": {"cell": {"a": 6.558, "c": 6.59}, "sites": [["K", "4a", 0, 0, 0.25], ["Na", "4b", 0, 0.5, 0.25], ["O", "8h", 0.168, 0.668, 0], ["H", "8h", 0.2717, 0.7717, 0]], "relaxed_in": "r²SCAN", "starting_structure": "a calculated one, made by putting other elements into a structure from the Materials Project or the Crystallography Open Database and relaxing it with the learned potential PET-OMat"}, "ground_state": {"method": "r²SCAN", "program": "dft", "energy_above_hull_meV_per_atom": 15, "magnetic_order": "none"}, "run_times": {"this_property": ["r²SCAN single point with electric field gradients (12 atoms, 256 k-points): 6 s on 4 vCPUs (Intel Xeon)."]}}